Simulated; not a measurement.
{"material": "amorphous SiO₂/largely crystalline HfO₂ with an oxide layer of 50% La and 50% Y", "family": "dipole layers between amorphous silica and largely crystalline hafnia", "design": {"dopant": "Y", "codopant": "La", "share": 50}, "added_cations_1e14_per_cm2": {"La": 3.63, "Y": 3.63}, "method": "Learned potentials made this structure. NEP89 quenched the two films, and PET-MAD relaxed them, and then, with every mass set to 25 u, melted the middle of the stack at 5000 K, held it at 3200 K for 4.5 ps, cooled it to 1400 K in 9 ps and then to 100 K, and relaxed it. r²SCAN at 500 eV (PAW, Γ point, dipole correction) then relaxed it for up to 12 steps, towards 0.12 eV/Å. Atoms tagged 0 stayed where the potentials put them, and those tagged 2 moved as one body. The undoped stacks' and crystalline oxides' values were calculated beforehand in the DFT code, with the same PAW files. A threshold shift is the vacuum step of a blank, which is the same stack with a layer of HfO₂, less this stack's.", "check_against_measurements": "This method missed its check: for six elements, differences between mean shifts were 0.32 V off, where 0.25 was allowed and predicting no change gives 0.44. That supports a large change's direction, and not its size. The other quantities are unchecked. Measured with Y alone, in other stacks: −0.14 V for 0.1 nm of its oxide, and −0.22 V for 0.7 nm (Zheng et al., IEEE Transactions on Electron Devices, 2022).", "limits": "There is no silicon channel, gate metal or fixed charge, and the layer was put at the interface by hand. The potentials have no explicit long-range electrostatics. PET-MAD's energies favour large dipoles more than r²SCAN's do, so it probably exaggerates differences between layers. The slab's free faces can set its gap. The melt's height is fixed by an assumed volume for each oxide, which the added thickness mostly repeats.", "note": "This is one small glass. Its step scatters from glass to glass by 0.6 to 1.2 V, depending on the layer, so only the mean of many is a prediction. A state's shares are as the DFT code divides it among the atoms, and another division would give other shares.", "zero_of_the_shifts": "The blank only adds HfO₂ to HfO₂, which should shift nothing, yet its vacuum step lies 0.26 ± 0.05 V from that of the stack with no layer, for an unknown cause. So the zero of these shifts is unsure by about that much, and those from the blank were mostly more negative than the measured ones.", "threshold_shift_of_all_cells_V": {"mean": -0.47, "standard_error": 0.073, "cells": 127, "mean_from_the_stack_with_no_layer": -0.209}, "r2SCAN": {"vacuum_step_hafnia_less_silica_eV": -1.553, "slab_gap_eV": 4.305, "highest_filled_state_shares": {"O": 0.95, "Si": 0.01, "Hf": 0.04, "Y": 0.0, "La": 0.0}, "lowest_empty_state_shares": {"O": 0.41, "Si": 0.01, "Hf": 0.5, "Y": 0.06, "La": 0.01}, "threshold_shift_V": 0.277, "largest_force_left_eV_per_angstrom": 0.108, "dopants": {"La": {"effective_coordination_number": 6.1, "oxygen_bond_angstrom": 2.468, "share_of_its_oxygens_on_Si": 0.46, "share_of_its_oxygens_on_Hf": 0.79}, "Y": {"effective_coordination_number": 5.47, "oxygen_bond_angstrom": 2.268, "share_of_its_oxygens_on_Si": 0.57, "share_of_its_oxygens_on_Hf": 0.67}}, "Si_O_Si_bridges": 38, "oxygens_on_one_Si": 20, "O_O_bonds": 0}, "structure_from_the_learned_potentials": {"cell_angstrom": [10.5, 10.5, 30.0], "elements": "O O O O O O Si O Si Si Si O O O O O Si Si Si O O O O O O Si Si Si O O O Si O O O O Si O O O O Si O O O O Si Si O O Si Si O O Si O O O O O Si Si Si Si O O O Si O O O Si O O Hf O O Hf Hf Hf O O O Hf O O O O Hf O O O Hf O O Hf O O O O Hf O Hf O O Hf O O O O O O Hf Hf Hf O Hf Hf O O O Hf Hf O Hf O O O Hf O Hf O O O O O O O O Hf Hf O O Hf O O Y O O Y La O O O La Y O O O La O Y La O", "tags": "01000110010010111010110110011101111010000110111101110000110000011010101022221112112112212212212122211122122221112211111112221112121121212122221111111111111111111111", "positions_angstrom": [[2.609, 7.785, 8.507], [6.648, 2.361, 11.506], [5.663, 5.964, 8.724], [4.306, 8.141, 6.559], [8.296, 1.01, 6.396], [8.464, 8.555, 11.887], [8.137, 8.074, 17.398], [8.242, 5.737, 7.719], [5.286, 4.387, 8.658], [9.744, 4.694, 11.97], [10.488, 8.053, 6.673], [6.395, 3.799, 7.649], [2.93, 1.698, 14.472], [2.153, 3.563, 5.939], [5.091, 3.81, 10.15], [9.465, 0.321, 10.96], [1.852, 5.805, 11.327], [8.825, 5.439, 6.233], [1.264, 8.158, 9.356], [3.838, 4.085, 7.996], [4.694, 1.135, 10.237], [3.217, 6.208, 12.049], [0.274, 1.742, 6.229], [4.06, 10.06, 12.989], [4.7, 3.052, 16.626], [6.728, 1.001, 6.726], [0.624, 3.317, 6.473], [5.572, 4.315, 17.046], [7.78, 6.918, 9.968], [0.864, 1.984, 10.044], [6.477, 1.127, 8.354], [5.766, 0.215, 9.475], [0.704, 5.274, 12.394], [6.878, 10.072, 10.474], [4.081, 2.406, 12.332], [6.797, 8.0, 7.743], [0.703, 3.586, 9.652], [1.538, 8.068, 6.155], [9.853, 0.628, 8.424], [2.889, 5.972, 6.484], [6.051, 10.086, 6.302], [2.276, 6.153, 15.587], [1.129, 9.734, 9.824], [4.785, 4.361, 5.579], [5.488, 1.524, 14.193], [1.898, 4.551, 10.231], [4.074, 1.079, 13.456], [0.116, 0.532, 9.835], [9.567, 6.902, 5.935], [8.267, 9.4, 18.365], [8.12, 10.119, 11.558], [7.757, 7.132, 11.548], [9.976, 4.324, 5.903], [4.895, 9.647, 8.624], [7.15, 6.618, 8.536], [6.222, 2.207, 5.742], [2.968, 6.389, 17.111], [9.858, 4.161, 10.422], [7.487, 4.775, 5.47], [0.604, 3.731, 8.028], [3.409, 4.463, 6.462], [5.507, 8.925, 7.305], [6.265, 3.812, 6.028], [5.127, 2.469, 11.044], [1.219, 7.163, 10.625], [0.049, 7.833, 8.325], [8.97, 7.03, 18.412], [2.859, 7.511, 6.924], [9.236, 3.506, 12.936], [9.984, 9.557, 6.324], [7.736, 0.344, 12.945], [9.77, 0.587, 6.817], [8.924, 3.512, 22.516], [1.931, 8.763, 22.523], [7.174, 10.177, 23.001], [3.674, 1.117, 24.53], [0.183, 4.505, 20.916], [5.266, 8.656, 20.356], [4.692, 7.608, 16.483], [5.426, 2.264, 24.104], [0.733, 6.5, 15.752], [3.814, 2.342, 19.887], [3.679, 8.808, 24.481], [9.191, 3.18, 20.411], [0.526, 2.097, 20.124], [1.927, 6.042, 22.713], [7.177, 6.368, 24.525], [6.917, 7.308, 20.16], [7.175, 4.927, 23.0], [1.926, 3.514, 22.519], [8.669, 5.93, 12.224], [5.429, 3.51, 22.517], [3.675, 10.176, 23.005], [8.456, 8.382, 15.88], [8.925, 8.761, 22.519], [7.511, 2.522, 13.277], [0.177, 6.368, 24.528], [5.424, 0.79, 22.716], [7.176, 1.118, 24.526], [2.093, 4.569, 18.861], [2.068, 3.377, 20.391], [5.432, 10.199, 19.044], [8.925, 2.265, 24.101], [3.677, 3.559, 24.475], [3.722, 4.772, 20.874], [1.928, 7.512, 24.105], [1.926, 0.791, 22.715], [0.175, 1.119, 24.528], [3.678, 6.366, 24.526], [3.677, 9.993, 20.929], [2.439, 4.564, 15.16], [4.713, 9.59, 16.344], [0.176, 10.178, 23.004], [3.676, 4.927, 22.999], [8.552, 2.508, 16.865], [1.892, 2.067, 17.557], [7.208, 0.561, 19.142], [3.269, 6.249, 19.273], [8.888, 4.432, 18.937], [1.493, 7.22, 19.403], [7.244, 9.873, 20.876], [5.427, 7.514, 24.101], [1.926, 2.264, 24.103], [0.175, 8.809, 24.479], [5.373, 3.443, 20.464], [3.629, 7.483, 20.819], [5.351, 4.777, 18.663], [8.926, 0.788, 22.713], [2.029, 8.93, 20.373], [5.424, 8.762, 22.516], [0.529, 0.919, 18.399], [8.086, 1.869, 15.083], [5.427, 6.039, 22.711], [0.17, 9.711, 20.764], [7.173, 8.81, 24.476], [6.974, 2.233, 20.272], [7.176, 3.561, 24.477], [5.234, 5.465, 15.939], [0.173, 3.56, 24.474], [0.176, 4.928, 23.001], [8.926, 7.514, 24.104], [8.927, 6.04, 22.714], [1.95, 10.05, 18.639], [7.298, 5.721, 19.005], [3.284, 7.199, 14.822], [4.586, 7.678, 18.564], [4.38, 3.685, 14.46], [7.083, 4.739, 20.81], [7.197, 4.217, 17.04], [8.868, 8.424, 20.386], [6.852, 10.238, 15.205], [6.47, 4.152, 13.866], [6.769, 7.133, 17.332], [5.869, 7.864, 14.746], [0.283, 5.602, 17.802], [4.376, 7.847, 12.997], [6.824, 1.218, 17.286], [10.183, 1.132, 16.589], [10.011, 3.818, 16.385], [7.369, 6.179, 14.641], [6.355, 7.023, 12.319], [1.15, 2.618, 15.596], [3.997, 0.877, 17.662], [9.015, 1.681, 18.823]]}, "structure_after_r2SCAN": {"cell_angstrom": [10.5, 10.5, 30.0], "elements": "O O O O O O Si O Si Si Si O O O O O Si Si Si O O O O O O Si Si Si O O O Si O O O O Si O O O O Si O O O O Si Si O O Si Si O O Si O O O O O Si Si Si Si O O O Si O O O Si O O Hf O O Hf Hf Hf O O O Hf O O O O Hf O O O Hf O O Hf O O O O Hf O Hf O O Hf O O O O O O Hf Hf Hf O Hf Hf O O O Hf Hf O Hf O O O Hf O Hf O O O O O O O O Hf Hf O O Hf O O Y O O Y La O O O La Y O O O La O Y La O", "tags": "01000110010010111010110110011101111010000110111101110000110000011010101022221112112112212212212122211122122221112211111112221112121121212122221111111111111111111111", "positions_angstrom": [[2.609, 7.785, 8.507], [6.739, 2.37, 11.497], [5.663, 5.964, 8.724], [4.306, 8.141, 6.559], [8.296, 1.01, 6.396], [8.55, 8.546, 11.834], [8.308, 8.039, 17.364], [8.242, 5.737, 7.719], [5.286, 4.387, 8.658], [9.836, 4.69, 11.967], [10.488, 8.053, 6.673], [6.395, 3.799, 7.649], [3.085, 1.668, 14.506], [2.153, 3.563, 5.939], [5.129, 3.791, 10.144], [9.506, 0.344, 10.949], [1.92, 5.807, 11.294], [8.825, 5.439, 6.233], [1.265, 8.154, 9.354], [3.838, 4.085, 7.996], [4.753, 1.122, 10.272], [3.295, 6.222, 11.987], [0.274, 1.742, 6.229], [4.201, 10.045, 13.002], [4.879, 3.029, 16.617], [6.728, 1.001, 6.726], [0.624, 3.317, 6.473], [5.754, 4.29, 17.036], [7.808, 6.902, 9.954], [0.917, 1.98, 10.021], [6.477, 1.127, 8.354], [5.795, 0.2, 9.475], [0.802, 5.257, 12.38], [6.927, 10.049, 10.448], [4.194, 2.401, 12.362], [6.797, 8.0, 7.743], [0.754, 3.584, 9.643], [1.538, 8.068, 6.155], [9.853, 0.628, 8.424], [2.889, 5.972, 6.484], [6.051, 10.086, 6.302], [2.427, 6.123, 15.58], [1.148, 9.733, 9.808], [4.785, 4.361, 5.579], [5.628, 1.51, 14.198], [1.956, 4.552, 10.199], [4.211, 1.065, 13.47], [0.148, 0.541, 9.817], [9.567, 6.902, 5.935], [8.446, 9.365, 18.328], [8.176, 10.106, 11.525], [7.844, 7.118, 11.53], [9.976, 4.324, 5.903], [4.895, 9.647, 8.624], [7.15, 6.618, 8.536], [6.222, 2.207, 5.742], [3.117, 6.364, 17.104], [9.919, 4.159, 10.421], [7.487, 4.775, 5.47], [0.604, 3.731, 8.028], [3.409, 4.463, 6.462], [5.507, 8.925, 7.305], [6.265, 3.812, 6.028], [5.214, 2.463, 11.052], [1.235, 7.15, 10.613], [0.049, 7.833, 8.325], [9.139, 6.994, 18.368], [2.859, 7.511, 6.924], [9.327, 3.51, 12.936], [9.984, 9.557, 6.324], [7.793, 0.314, 12.92], [9.77, 0.587, 6.817], [9.117, 3.442, 22.5], [2.124, 8.694, 22.507], [7.367, 10.107, 22.985], [3.867, 1.048, 24.514], [0.378, 4.446, 20.902], [5.457, 8.6, 20.332], [4.848, 7.575, 16.479], [5.619, 2.194, 24.088], [0.888, 6.48, 15.747], [4.013, 2.302, 19.866], [3.872, 8.739, 24.465], [9.375, 3.136, 20.391], [0.719, 2.048, 20.098], [2.12, 5.972, 22.697], [7.37, 6.298, 24.509], [7.113, 7.266, 20.143], [7.368, 4.857, 22.984], [2.119, 3.444, 22.503], [8.778, 5.939, 12.205], [5.622, 3.44, 22.501], [3.868, 10.106, 22.988], [8.613, 8.345, 15.84], [9.118, 8.691, 22.503], [7.62, 2.496, 13.275], [0.37, 6.298, 24.512], [5.617, 0.72, 22.7], [7.369, 1.049, 24.51], [2.278, 4.524, 18.855], [2.266, 3.318, 20.37], [5.62, 10.148, 19.033], [9.118, 2.195, 24.085], [3.87, 3.489, 24.459], [3.906, 4.714, 20.867], [2.121, 7.443, 24.089], [2.119, 0.721, 22.699], [0.368, 1.049, 24.512], [3.871, 6.296, 24.51], [3.862, 9.935, 20.909], [2.586, 4.532, 15.165], [4.869, 9.549, 16.345], [0.369, 10.108, 22.988], [3.869, 4.857, 22.983], [8.72, 2.462, 16.844], [2.052, 2.025, 17.557], [7.387, 0.519, 19.126], [3.448, 6.2, 19.273], [9.07, 4.39, 18.927], [1.668, 7.176, 19.399], [7.449, 9.826, 20.856], [5.62, 7.444, 24.085], [2.119, 2.194, 24.087], [0.368, 8.74, 24.463], [5.568, 3.397, 20.453], [3.822, 7.425, 20.815], [5.538, 4.747, 18.648], [9.119, 0.718, 22.697], [2.216, 8.883, 20.351], [5.617, 8.692, 22.5], [0.704, 0.867, 18.388], [8.25, 1.836, 15.059], [5.62, 5.969, 22.695], [0.359, 9.661, 20.755], [7.366, 8.74, 24.46], [7.157, 2.187, 20.264], [7.369, 3.491, 24.461], [5.387, 5.444, 15.942], [0.366, 3.491, 24.458], [0.369, 4.859, 22.985], [9.12, 7.444, 24.088], [9.12, 5.97, 22.697], [2.135, 10.005, 18.618], [7.483, 5.679, 18.987], [3.444, 7.147, 14.806], [4.765, 7.62, 18.561], [4.519, 3.669, 14.475], [7.272, 4.696, 20.792], [7.378, 4.201, 17.015], [9.058, 8.383, 20.362], [6.981, 10.188, 15.183], [6.598, 4.127, 13.869], [6.929, 7.122, 17.308], [6.002, 7.85, 14.726], [0.475, 5.563, 17.795], [4.475, 7.822, 12.966], [6.983, 1.192, 17.281], [10.342, 1.096, 16.582], [10.171, 3.777, 16.377], [7.496, 6.167, 14.622], [6.458, 7.001, 12.32], [1.293, 2.564, 15.592], [4.174, 0.852, 17.65], [9.191, 1.643, 18.82]]}, "run_times": ["melt and quench of 2 cells with the learned potential PET-MAD, 64 runs (164 atoms): 2,555 to 6,030 s each on 4 vCPUs (AMD EPYC, Intel Xeon).", "r²SCAN relaxation, 128 runs (164 atoms): 91 to 1,056 s each on 16 vCPUs (AMD EPYC, Intel Xeon).", "HSE06 single point, 4 runs (164 atoms): 394 to 1,043 s each on 16 vCPUs (AMD EPYC, Intel Xeon)."]}